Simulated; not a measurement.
{"formula": "NaCa4(BO3)3", "space_group": "Ama2", "property": "large polarons", "method": {"name": "r²SCAN, by Fröhlich's model and Feynman's solution of it, from the band masses, the Born charges and the vibrations at Γ", "program": "dft", "known_error": "In our tests on six simple semiconductors and halides, the electrons' coupling lay within 20% of the value that follows from measurements in five (listed by Devreese, arXiv:cond-mat/0004497) and was half of it in CuCl (whose measured phonon we took from memory), and holes, edges of d or f bands and compounds of Pb, Bi or Po weren't tested."}, "notes": ["Masses are in electron masses, at the polar phonons' energy from each band edge, and α is the Fröhlich coupling. The model leaves out short-range forces, which can trap a carrier whatever its α.", "Here k is in the reciprocal vectors of the cell that is given.", "The remaining notes are on the crystal's structure and ground state.", "The gap in r²SCAN is typically 20 to 30% too narrow, by our tests."], "caution": "Some of these results are doubtful; see the notes after them.", "structure": {"cell": {"a": 10.655, "b": 11.205, "c": 6.469}, "sites": [["Na", "4b", 0.25, 0.0727, 0.0051], ["Ca", "4a", 0, 0, 0.4318], ["Ca", "4b", 0.25, 0.3497, 0.205], ["Ca", "8c", 0.0282, 0.2861, 0.5719], ["B", "4a", 0, 0, 0.8558], ["B", "4b", 0.25, 0.1217, 0.4189], ["B", "4b", 0.25, 0.3286, 0.7792], ["O", "4a", 0, 0, 0.0672], ["O", "4b", 0.25, 0.0458, 0.5828], ["O", "4b", 0.25, 0.3602, 0.5744], ["O", "8c", 0.0284, 0.3964, 0.2506], ["O", "8c", 0.1389, 0.161, 0.3255], ["O", "8c", 0.1386, 0.3107, 0.885]], "relaxed_in": "r²SCAN", "starting_structure": "a measured one from the Crystallography Open Database"}, "values": {"electron_frohlich_coupling": 3.5, "electron_polaron_binding_meV": 191, "electron_polaron_mass_m_e": 1.2, "hole_frohlich_coupling": null, "hole_polaron_binding_meV": null, "hole_polaron_mass_m_e": null, "mean_longitudinal_polar_phonon_meV": 52}, "ground_state": {"method": "r²SCAN", "program": "dft", "energy_above_hull_meV_per_atom": 3, "magnetic_order": "none"}, "notes_on_the_results": {"notes": ["ε∞ is 2.96 and ε₀ is 15.1, and 1/ε∞ − 1/ε₀, as a mean over directions, is 0.266. The longitudinal polar modes that screen most lie between 14 and 167 meV. One mean stands for them only roughly.", "Electrons, at Γ: the conductivity mass is 0.57, and α uses ⟨√m⟩² = 0.58. Summed over the polar modes, α is 3.50, and with a mean phonon of 52 meV the length √(ħ/2mω) is 11.3 Å. The polaron is bound by 191 meV, and its mass is 1.2.", "Holes, at the zone-boundary point k = (0, 1, 0): the conductivity mass is 4.4, and α uses ⟨√m⟩² = 6.1. Summed over the polar modes, α is 11.01, and with a mean phonon of 53 meV the length √(ħ/2mω) is 3.4 Å. The polaron is bound by 833 meV, and its mass is 3100. With the band's anisotropy, the coupling is taken to add to the polaron's mass as α = 14.59 would in a round band. By direction and band, the masses run from about 2.2 to 17 or more, so one mass stands for them only roughly. The polaron's binding and mass are unsure, since so strongly coupled a carrier may well trap itself and hop, which a large polaron's model doesn't describe. None of these numbers for the holes counts as a value, since in r²SCAN another valley at Γ, or a flat stretch of the band, lies within 0.05 eV of their edge, and the model leaves that out."]}, "run_times": {"this_property": ["r²SCAN DFPT Γ-point phonons, permittivity and Born charges with their ground state (34 atoms, 24 k-points, further k-points of its own for the field's response): 70 s on 16 vCPUs (AMD EPYC).", "r²SCAN single point with band energies, 2 runs (34 atoms, 24 k-points, bands at 56 k-points): 30 s each on 16 vCPUs (AMD EPYC).", "r²SCAN single point with band energies, 2 runs (34 atoms, 24 k-points, bands at 4 k-points): 29 to 37 s each on 4 vCPUs (Intel Xeon).", "Together these used 39 vCPU-minutes."]}}